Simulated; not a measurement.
{"material": "amorphous SiO₂/largely crystalline HfO₂ with an oxide layer of 50% Ra and 50% Yb", "family": "dipole layers between amorphous silica and largely crystalline hafnia", "design": {"dopant": "Yb", "codopant": "Ra", "share": 50}, "added_cations_1e14_per_cm2": {"Ra": 3.63, "Yb": 3.63}, "method": "Learned potentials made this structure. NEP89 quenched the two films, and PET-MAD relaxed them, and then, with every mass set to 25 u, melted the middle of the stack at 5000 K, held it at 3200 K for 4.5 ps, cooled it to 1400 K in 9 ps and then to 100 K, and relaxed it. r²SCAN in VASP at 420 eV (PAW, Γ point, dipole correction) then relaxed it for up to 12 steps, towards 0.12 eV/Å. Atoms tagged 0 stayed where the potentials put them, and those tagged 2 moved as one body. A threshold shift is the vacuum step of a blank, which is the same stack with a layer of HfO₂, less this stack's. The learned potential is poor for open 4f shells, so it melted Lu in place of Yb, and only the DFT relaxation tells the two apart. There Yb is trivalent, with its 4f electrons held in the core, so their levels are left out of the gap. Our DFT code has no PAW file of Eu, Gd or Yb with 4f in the core, so VASP calculated these cells. The undoped ones are our DFT code's.", "check_against_measurements": "This method missed its check: for six elements, differences between mean shifts were 0.32 V off, where 0.25 was allowed and predicting no change gives 0.44. That supports a large change's direction, and not its size. The other quantities are unchecked. No measured shift was compared for Ra. No measured shift was compared for Yb.", "limits": "There is no silicon channel, gate metal or fixed charge, and the layer was put at the interface by hand. The potentials have no explicit long-range electrostatics. PET-MAD's energies favour large dipoles more than r²SCAN's do, so it probably exaggerates differences between layers. The slab's free faces can set its gap. The melt's height is fixed by an assumed volume for each oxide, which the added thickness mostly repeats.", "note": "This is one small glass. Its step scatters from glass to glass by 0.6 to 1.2 V, depending on the layer, so only the mean of many is a prediction. A state's shares are of its weight inside VASP's PAW spheres, and another division would give other shares.", "zero_of_the_shifts": "The blank only adds HfO₂ to HfO₂, which should shift nothing, yet its vacuum step lies 0.26 ± 0.05 V from that of the stack with no layer, for an unknown cause. So the zero of these shifts is unsure by about that much, and those from the blank were mostly more negative than the measured ones.", "threshold_shift_of_all_cells_V": {"mean": -0.791, "standard_error": 0.085, "cells": 128, "mean_from_the_stack_with_no_layer": -0.526}, "r2SCAN": {"vacuum_step_hafnia_less_silica_eV": -0.075, "slab_gap_eV": 3.975, "highest_filled_state_shares": {"O": 0.95, "Si": 0.0, "Hf": 0.05, "Yb": 0.0, "Ra": 0.0}, "lowest_empty_state_shares": {"O": 0.46, "Si": 0.23, "Hf": 0.06, "Yb": 0.21, "Ra": 0.04}, "threshold_shift_V": -0.98, "largest_force_left_eV_per_angstrom": 0.058, "dopants": {"Ra": {"effective_coordination_number": 6.99, "oxygen_bond_angstrom": 2.871, "share_of_its_oxygens_on_Si": 0.33, "share_of_its_oxygens_on_Hf": 0.67}, "Yb": {"effective_coordination_number": 4.82, "oxygen_bond_angstrom": 2.201, "share_of_its_oxygens_on_Si": 0.35, "share_of_its_oxygens_on_Hf": 0.59}}, "Si_O_Si_bridges": 45, "oxygens_on_one_Si": 6, "O_O_bonds": 0}, "structure_from_the_learned_potentials": {"cell_angstrom": [10.5, 10.5, 29.0], "elements": "O Si O O O Si Si Si Si O O Si O O Si O O Si O O O Si O O O O O Si Si Si O O O O O Si O Si O Si O O O Si Si O O O Si Si O O Si O Si O O O O O O Si O O Si O O O O O O Si Hf O O Hf O Hf O Hf O O Hf O Hf O O O O O Hf Hf Hf O O Hf O O O Hf O Hf O Hf O O O O Hf Hf Hf Hf O Hf O O O Hf O O O O O Hf O Hf O O O O Hf O O O O Hf O O O O O Hf O O Yb Yb O O O O O Ra Yb Ra O Ra O O O O Ra Yb", "tags": "000101101000011110101101111000110100010111000001100111101000011001010111222211211122221111112221221122221111221112222112212122111112211121222211111111111111111111", "positions_angstrom": [[9.705, 2.914, 5.121], [5.353, 4.503, 6.532], [2.316, 9.972, 5.645], [5.718, 3.758, 10.529], [0.91, 6.389, 7.461], [8.922, 4.932, 13.388], [6.001, 8.959, 10.73], [0.956, 6.766, 5.862], [3.43, 7.44, 10.819], [6.154, 0.969, 7.727], [7.594, 1.298, 5.559], [10.492, 2.656, 8.271], [0.578, 3.699, 7.176], [9.471, 6.776, 10.094], [4.525, 2.658, 10.905], [2.075, 7.375, 9.89], [1.767, 10.059, 10.292], [9.18, 1.547, 5.897], [5.553, 10.203, 9.869], [6.654, 5.392, 6.152], [10.397, 1.65, 11.711], [1.65, 9.355, 11.754], [1.204, 1.643, 8.649], [3.09, 8.542, 11.967], [0.965, 5.482, 11.578], [5.922, 9.284, 12.305], [9.205, 3.989, 12.091], [7.882, 5.614, 7.158], [3.874, 9.891, 6.182], [2.011, 6.292, 8.647], [9.216, 0.079, 15.191], [7.443, 8.467, 10.164], [5.508, 2.968, 6.015], [3.529, 5.935, 11.444], [10.183, 0.298, 5.548], [0.75, 9.684, 6.111], [4.953, 0.424, 5.479], [7.953, 7.089, 9.499], [9.308, 1.839, 7.496], [2.372, 4.852, 10.979], [9.82, 10.44, 9.787], [3.061, 3.429, 11.342], [0.666, 5.363, 5.039], [6.073, 1.426, 6.161], [3.725, 6.947, 6.344], [9.153, 5.271, 6.313], [5.13, 4.514, 8.153], [2.137, 4.856, 9.363], [9.428, 2.822, 11.045], [10.303, 4.247, 5.854], [4.221, 5.457, 5.887], [9.985, 3.378, 9.634], [0.795, 0.094, 9.089], [0.503, 8.162, 11.905], [6.303, 4.651, 9.303], [3.804, 10.355, 7.746], [8.185, 1.764, 10.847], [2.442, 7.147, 5.408], [4.506, 8.368, 6.107], [0.769, 9.697, 7.744], [0.193, 8.203, 5.645], [10.322, 6.704, 11.5], [9.252, 6.437, 12.703], [7.91, 7.113, 7.808], [4.909, 0.551, 8.696], [4.889, 7.81, 10.311], [7.689, 4.542, 8.379], [4.253, 1.801, 9.546], [3.37, 6.848, 7.941], [1.764, 10.339, 13.002], [6.808, 6.024, 10.062], [9.231, 0.509, 11.194], [0.791, 6.564, 23.523], [0.783, 2.562, 21.954], [0.791, 5.088, 22.139], [4.289, 1.31, 23.535], [2.639, 9.219, 20.259], [4.328, 10.42, 19.823], [2.541, 5.414, 23.955], [0.767, 2.852, 19.743], [3.929, 2.251, 17.571], [3.046, 10.246, 15.522], [6.039, 3.974, 22.429], [6.041, 0.162, 23.961], [0.788, 1.307, 23.534], [7.787, 10.341, 22.14], [7.975, 0.802, 19.004], [6.223, 6.145, 16.754], [7.453, 7.131, 18.895], [0.568, 4.354, 18.486], [7.806, 7.386, 16.761], [4.145, 3.008, 19.407], [7.79, 6.563, 23.525], [4.286, 7.811, 21.947], [0.789, 10.342, 22.133], [10.47, 4.636, 16.589], [2.538, 2.604, 23.909], [7.784, 2.564, 21.949], [1.894, 4.957, 16.158], [4.743, 0.974, 16.299], [6.042, 7.854, 23.902], [7.788, 1.312, 23.533], [4.29, 10.339, 22.146], [2.539, 3.972, 22.433], [6.019, 9.365, 20.281], [10.03, 4.766, 14.521], [5.53, 1.542, 19.762], [9.763, 9.278, 20.123], [6.039, 9.225, 22.43], [9.538, 9.228, 22.419], [7.84, 9.195, 19.425], [3.765, 5.578, 16.453], [9.424, 3.384, 20.345], [4.29, 6.558, 23.53], [2.533, 7.856, 23.9], [9.532, 2.608, 23.911], [7.785, 7.813, 21.94], [3.226, 8.718, 16.86], [2.512, 3.911, 20.285], [9.54, 5.419, 23.953], [4.288, 5.087, 22.14], [4.527, 9.922, 17.842], [9.54, 7.859, 23.89], [6.445, 5.323, 18.637], [4.286, 2.56, 21.95], [2.538, 9.225, 22.425], [2.644, 1.253, 19.749], [0.193, 1.271, 18.686], [4.648, 4.661, 14.884], [8.788, 9.985, 12.298], [1.013, 10.128, 19.365], [9.54, 0.164, 23.951], [6.04, 5.412, 23.953], [9.549, 6.468, 16.813], [3.42, 7.036, 17.924], [7.567, 2.544, 19.847], [2.535, 0.162, 23.954], [8.011, 9.271, 17.438], [7.789, 5.091, 22.137], [0.792, 7.813, 21.936], [6.036, 2.605, 23.904], [9.537, 3.976, 22.434], [6.594, 1.883, 15.9], [6.008, 4.011, 20.269], [8.538, 1.239, 16.833], [7.57, 9.86, 14.038], [4.992, 1.875, 12.235], [4.549, 4.702, 18.251], [5.612, 10.082, 14.853], [7.843, 7.937, 14.825], [4.075, 1.873, 14.633], [5.641, 6.702, 13.589], [4.157, 0.031, 13.413], [0.175, 8.373, 14.911], [7.39, 4.65, 13.785], [1.252, 2.06, 14.469], [1.385, 9.101, 17.703], [9.919, 2.76, 16.352], [3.637, 7.359, 15.389], [7.614, 3.798, 18.253], [1.662, 6.514, 19.665], [5.823, 3.109, 14.244]]}, "structure_after_r2SCAN": {"cell_angstrom": [10.5, 10.5, 29.0], "elements": "O Si O O O Si Si Si Si O O Si O O Si O O Si O O O Si O O O O O Si Si Si O O O O O Si O Si O Si O O O Si Si O O O Si Si O O Si O Si O O O O O O Si O O Si O O O O O O Si Hf O O Hf O Hf O Hf O O Hf O Hf O O O O O Hf Hf Hf O O Hf O O O Hf O Hf O Hf O O O O Hf Hf Hf Hf O Hf O O O Hf O O O O O Hf O Hf O O O O Hf O O O O Hf O O O O O Hf O O Yb Yb O O O O O Ra Yb Ra O Ra O O O O Ra Yb", "tags": "000101101000011110101101111000110100010111000001100111101000011001010111222211211122221111112221221122221111221112222112212122111112211121222211111111111111111111", "positions_angstrom": [[9.705, 2.914, 5.121], [5.353, 4.503, 6.532], [2.316, 9.972, 5.645], [5.686, 3.73, 10.51], [0.91, 6.389, 7.461], [8.663, 4.872, 13.259], [5.945, 8.93, 10.722], [0.956, 6.766, 5.862], [3.387, 7.419, 10.824], [6.154, 0.969, 7.727], [7.594, 1.298, 5.559], [10.492, 2.656, 8.271], [0.578, 3.699, 7.176], [9.408, 6.718, 10.076], [4.488, 2.64, 10.886], [2.047, 7.371, 9.874], [1.752, 10.012, 10.26], [9.18, 1.547, 5.897], [5.53, 10.19, 9.857], [6.654, 5.392, 6.152], [10.151, 1.754, 11.728], [1.539, 9.276, 11.703], [1.204, 1.643, 8.649], [3.008, 8.517, 11.963], [0.872, 5.399, 11.549], [5.82, 9.238, 12.285], [8.782, 4.096, 11.81], [7.882, 5.614, 7.158], [3.874, 9.891, 6.182], [2.011, 6.292, 8.647], [8.998, 0.112, 15.096], [7.392, 8.459, 10.141], [5.508, 2.968, 6.015], [3.446, 5.917, 11.453], [10.183, 0.298, 5.548], [0.75, 9.684, 6.111], [4.953, 0.424, 5.479], [7.909, 7.081, 9.496], [9.308, 1.839, 7.496], [2.31, 4.818, 10.97], [9.816, 10.457, 9.799], [3.026, 3.403, 11.287], [0.666, 5.363, 5.039], [6.073, 1.426, 6.161], [3.725, 6.947, 6.344], [9.153, 5.271, 6.313], [5.13, 4.514, 8.153], [2.118, 4.853, 9.344], [9.219, 2.873, 10.931], [10.303, 4.247, 5.854], [4.221, 5.457, 5.887], [9.96, 3.399, 9.593], [0.782, 0.094, 9.093], [0.415, 8.078, 11.841], [6.291, 4.637, 9.311], [3.804, 10.355, 7.746], [8.057, 1.752, 10.6], [2.442, 7.147, 5.408], [4.506, 8.368, 6.107], [0.769, 9.697, 7.744], [0.193, 8.203, 5.645], [10.222, 6.616, 11.497], [9.152, 6.394, 12.706], [7.91, 7.113, 7.808], [4.909, 0.551, 8.696], [4.83, 7.79, 10.287], [7.689, 4.542, 8.379], [4.228, 1.797, 9.511], [3.37, 6.848, 7.941], [1.55, 10.276, 12.928], [6.752, 6.027, 10.028], [9.082, 0.542, 11.139], [0.427, 6.51, 23.335], [0.418, 2.508, 21.767], [0.426, 5.033, 21.951], [3.924, 1.256, 23.348], [2.289, 9.187, 20.111], [3.967, 10.401, 19.688], [2.176, 5.36, 23.768], [0.409, 2.785, 19.563], [3.649, 2.139, 17.483], [2.799, 10.154, 15.44], [5.674, 3.919, 22.241], [5.676, 0.108, 23.774], [0.423, 1.253, 23.347], [7.422, 10.287, 21.953], [7.581, 0.75, 18.928], [5.974, 6.183, 16.6], [7.156, 7.092, 18.763], [0.2, 4.266, 18.312], [7.589, 7.37, 16.66], [3.812, 3.007, 19.259], [7.425, 6.509, 23.338], [3.921, 7.757, 21.76], [0.424, 10.288, 21.946], [10.145, 4.55, 16.419], [2.173, 2.55, 23.722], [7.42, 2.509, 21.762], [1.57, 4.756, 16.0], [4.467, 0.855, 16.223], [5.677, 7.799, 23.715], [7.424, 1.258, 23.346], [3.926, 10.284, 21.959], [2.174, 3.918, 22.246], [5.642, 9.33, 20.124], [9.791, 4.469, 14.308], [5.163, 1.519, 19.636], [9.404, 9.233, 19.99], [5.674, 9.171, 22.243], [9.174, 9.174, 22.232], [7.487, 9.166, 19.316], [3.351, 5.498, 16.328], [9.068, 3.325, 20.179], [3.925, 6.504, 23.343], [2.168, 7.802, 23.713], [9.167, 2.554, 23.724], [7.42, 7.759, 21.753], [2.874, 8.631, 16.808], [2.149, 3.852, 20.109], [9.176, 5.364, 23.765], [3.924, 5.033, 21.952], [4.201, 9.832, 17.749], [9.175, 7.804, 23.703], [6.105, 5.31, 18.447], [3.921, 2.505, 21.762], [2.173, 9.17, 22.238], [2.215, 1.191, 19.572], [-0.233, 1.198, 18.535], [4.379, 4.614, 14.862], [8.578, 10.053, 12.235], [0.662, 10.1, 19.25], [9.176, 0.11, 23.763], [5.675, 5.358, 23.766], [9.293, 6.396, 16.602], [3.058, 6.936, 17.818], [7.198, 2.526, 19.682], [2.17, 0.107, 23.766], [7.784, 9.244, 17.353], [7.424, 5.036, 21.95], [0.427, 7.758, 21.749], [5.672, 2.55, 23.717], [9.173, 3.921, 22.247], [6.337, 1.728, 15.799], [5.658, 3.989, 20.098], [8.306, 1.145, 16.79], [7.313, 9.903, 14.0], [4.918, 1.844, 12.214], [4.242, 4.634, 18.058], [5.323, 9.929, 14.808], [7.634, 7.983, 14.764], [3.857, 1.784, 14.557], [5.385, 6.784, 13.722], [3.89, -0.029, 13.4], [-0.044, 8.406, 14.768], [7.136, 4.659, 13.714], [0.869, 1.955, 14.43], [1.044, 9.055, 17.6], [9.574, 2.699, 16.283], [3.137, 7.276, 15.299], [7.264, 3.781, 18.092], [1.135, 6.488, 19.486], [5.567, 3.074, 14.228]]}, "run_times": ["melt and quench of 2 cells with the learned potential PET-MAD, 64 runs (162 atoms): 2,057 to 6,083 s each on 4 vCPUs (AMD EPYC, Intel Xeon).", "r²SCAN relaxation in VASP, 128 runs (162 atoms): 1,213 to 7,098 s each on 16 vCPUs (AMD EPYC, Intel Xeon).", "HSE06 single point in VASP, 4 runs (162 atoms): 1,849 to 2,240 s each on 16 vCPUs (AMD EPYC, Intel Xeon)."]}